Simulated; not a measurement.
{"formula": "V2O5", "space_group": "Pmmn", "property": "lattice thermal conductivity", "of": {"temperature_K": 300}, "method": {"name": "the phonons' Boltzmann equation with three-phonon, four-phonon and isotope scattering, and wave-like tunnelling between branches, on forces from r²SCAN+rVV10", "program": "The DFT code, phono3py 4.13 and FourPhonon 1.3, with our own scripts for the force constants", "known_error": "In our test of r²SCAN near 300 K on 44 crystals that are bonded in three dimensions, it lay typically 13% above single crystals' measured values and 50% above polycrystals', and one in ten was off by a factor of 2."}, "notes": ["The conductivity is a mean over directions, for the perfect lattice as it is at 0 K, whether or not that survives to this temperature.", "The force constants were fitted to the forces in 100 randomly displaced supercells, with Born charges found by perturbation theory with r²SCAN.", "The strongest bonds set the cubic forces' share, which says little of a loosely held atom.", "The carriers' medians are weighted by the heat that each mode carries, and that of the free path needn't be the product of the other two. These medians follow whichever modes still carry the heat, so more scattering can raise them.", "The carriers' speed along a direction is only its part that way, and the figures that name no direction are of the mean.", "Branches are counted from the lowest at each wavevector.", "The phonons' mesh has 715 wavevectors, and a listed mode's share of the heat is that of all its equivalent wavevectors together. The modes nearest Γ also stand for the longer waves that the mesh misses, so their shares, and those of the lowest frequencies, depend on the mesh.", "Tunnelling between branches is in the conductivity, and is left out of the shares of the heat and of the medians. Tunnelling isn't calculated again for any figure in grains, with one isotope or without four-phonon scattering.", "The grains' walls are taken to scatter every phonon.", "Wavevectors q are in the reciprocal axes of the conventional cell.", "The remaining notes are on the crystal's structure and ground state.", "A real form can lie above another if it is made at high pressure or temperature. DFT can also misrank two forms, as r²SCAN puts rutile above anatase, and hcp Co above bcc.", "In our tests on thirteen oxides of pentavalent V, the gap in r²SCAN was from 13% narrower than the measured one to 30% wider, and more often wider."], "caution": "The crystal's structure or ground state is in some doubt; see the notes after the results.", "values": {"conductivity_W_per_m_K": 7.1, "conductivity_by_axis_W_per_m_K": {"a": 11, "b": 6.5, "c": 3.9}, "isotopically_pure_conductivity_W_per_m_K": 7.1, "conductivity_in_100_nm_grains_W_per_m_K": 5.3, "lattice_thermal_diffusivity_mm2_per_s": 3.0, "isochoric_heat_capacity_MJ_per_m3_K": 2.39, "heat_carriers": {"median_free_path_nm": 15, "median_speed_km_per_s": 3.3, "median_lifetime_ps": 4.7, "percent_of_heat_capacity_that_carries_half_the_heat": 2.3}, "heat_carriers_along_the_best_direction": {"median_speed_km_per_s": 3.1, "median_lifetime_ps": 4.6, "percent_of_heat_capacity_that_carries_half_the_heat": 1.6}, "heat_carriers_along_the_worst_direction": {"median_speed_km_per_s": 2.0, "median_lifetime_ps": 3.4, "percent_of_heat_capacity_that_carries_half_the_heat": 2.2}, "frequency_below_which_heat_is_carried_cm-1": {"50%": 93, "90%": 358}, "percent_of_heat_by_frequency_cm-1": {"0 to 100": 55, "100 to 200": 28, "200 to 300": 3, "300 to 400": 6, "400 to 500": 3, "500 to 600": 1, "over 600": 4}, "percent_of_heat_by_branch": {"1": 14, "2": 18, "3": 18, "4": 7, "5": 9, "6": 6, "7 to 42": 27}, "modes_that_carry_the_most_heat": [{"branch": 3, "at": "q = (1/13, 0, 0)", "equivalent_wavevectors": 2, "frequency_cm-1": 63, "speed_km_per_s": 8.2, "lifetime_ps": 24, "percent_of_heat": 3.4}, {"branch": 1, "at": "q = (0, 1/5, 0)", "equivalent_wavevectors": 2, "frequency_cm-1": 21, "speed_km_per_s": 3.4, "lifetime_ps": 180, "percent_of_heat": 3.1}, {"branch": 2, "at": "q = (1/13, 0, 0)", "equivalent_wavevectors": 2, "frequency_cm-1": 27, "speed_km_per_s": 4.0, "lifetime_ps": 94, "percent_of_heat": 3.0}, {"branch": 3, "at": "q = (0, 1/5, 0)", "equivalent_wavevectors": 2, "frequency_cm-1": 46, "speed_km_per_s": 7.5, "lifetime_ps": 31, "percent_of_heat": 2.6}, {"branch": 3, "at": "q = (1/13, 0, 1/11)", "equivalent_wavevectors": 4, "frequency_cm-1": 69, "speed_km_per_s": 7.6, "lifetime_ps": 13, "percent_of_heat": 2.5}, {"branch": 3, "at": "q = (0, 1/5, 1/11)", "equivalent_wavevectors": 4, "frequency_cm-1": 56, "speed_km_per_s": 5.9, "lifetime_ps": 14, "percent_of_heat": 1.6}, {"branch": 5, "at": "q = (1/13, 1/5, 1/11)", "equivalent_wavevectors": 8, "frequency_cm-1": 84, "speed_km_per_s": 5.5, "lifetime_ps": 8.3, "percent_of_heat": 1.4}, {"branch": 2, "at": "q = (0, 1/5, 1/11)", "equivalent_wavevectors": 4, "frequency_cm-1": 31, "speed_km_per_s": 3.3, "lifetime_ps": 34, "percent_of_heat": 1.2}], "heat_capacity_weighted_anharmonic_linewidth_percent_of_frequency": 2.4, "cubic_forces_at_classical_thermal_displacements_percent_of_harmonic": 15, "four_phonon_percent_of_heat_carrying_phonons_scattering": 12, "tunnelling_percent_of_conductivity": 6}, "measured": ["Measured: thermal conductivity 4.4 W/(m K) (298 K)."], "structure": {"origin_choice": 2, "cell": {"a": 3.535, "b": 11.564, "c": 4.222}, "sites": [["V", "4e", 0.25, 0.1018, 0.1118], ["O", "2a", 0.25, 0.25, 1.0064], ["O", "4e", 0.25, 0.1032, 0.4852], ["O", "4e", 0.25, 0.5687, 0.9962]], "relaxed_in": "r²SCAN+rVV10", "starting_structure": "a calculated one from the Materials Project"}, "ground_state": {"method": "r²SCAN+rVV10", "program": "dft", "energy_above_hull_meV_per_atom": 13, "magnetic_order": "none"}, "notes_on_the_results": {"notes": ["The conductivity would be 16% higher without four-phonon scattering, and 1% lower in the relaxation-time approximation.", "Our own correction for the longest sound waves, which phono3py's mesh samples poorly, gives 10% of the conductivity.", "A separate calculation of its harmonic spectrum, by frozen waves, found no imaginary mode at its own wavevectors.", "The remaining notes are on the crystal's structure and ground state.", "The crystal's relaxation moved far from the starting structure.", "The crystal lies 13 meV per atom above another structure of this formula, one from our own calculations in space group P4/n."]}, "run_times": {"this_property": ["Drawing of randomly displaced supercells: 2 s on 4 vCPUs (Intel Xeon).", "r²SCAN+rVV10 single point, 78 runs: from 6 s (70 atoms, 3 k-points) to 16 s (42 atoms, 24 k-points) on 16 vCPUs (AMD EPYC), summing to 12 min.", "r²SCAN+rVV10 single point, 26 runs: from 11 s (42 atoms, 4 k-points) to 19 s (42 atoms, 8 k-points) on 4 vCPUs (AMD EPYC), summing to 6.5 min.", "r²SCAN DFPT permittivity and Born charges with their ground state (14 atoms, 100 k-points, further k-points of its own for the field's response): 14 s on 16 vCPUs (AMD EPYC).", "phono3py and FourPhonon, phonon Boltzmann transport with three-phonon scattering and randomly sampled four-phonon processes, after a fit of force constants to given forces (14 atoms, 715 three-phonon q-points): 4.2 min on 16 vCPUs (Intel Xeon).", "Together these used 4.8 vCPU-hours."]}}